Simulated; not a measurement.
{"formula": "CuNb13O33", "space_group": "C2/m", "property": "point defect", "of": {"defect": "Cu vacancy"}, "method": {"name": "HSE06 supercell at one k-point, with the atoms held where r²SCAN left them after a search in PBEsol, and corrected for its size", "program": "VASP 6.6.1, with our DFT code for the band gap and the permittivities, and pydefect 0.10.1 for the correction"}, "notes": ["The remaining notes are on the crystal's structure and ground state.", "r²SCAN binds monovalent Cu in oxides too weakly against divalent Cu and the metal, by about 0.1 eV for each Cu atom in our test against measurement. So it makes Cu₂O unstable against CuO and Cu, though the real one is stable.", "r²SCAN puts Cu's and Ag's filled d levels too high, so such a compound's gap is typically 0.8 to 1.5 eV too narrow, and can close."], "caution": "Some of these results are doubtful; see the notes after them.", "values": {"host_band_gap_eV": 1.97, "stable_charges": null, "transition_levels": [{"charges": "0/-1", "above_valence_band_eV": null, "below_conduction_band_eV": null}]}, "structure": {"cell": {"a": 22.619, "b": 3.811, "c": 15.502, "beta": 91.55}, "sites": [["Cu", "2a", 0, 0, 0], ["Nb", "2c", 0, 0, 0.5], ["Nb", "4i", 0.0694, 0, 0.7285], ["Nb", "4i", 0.088, 0, 0.1805], ["Nb", "4i", 0.1389, 0, 0.9665], ["Nb", "4i", 0.156, 0, 0.4082], ["Nb", "4i", 0.2242, 0, 0.6384], ["Nb", "4i", 0.2927, 0, 0.8726], ["O", "2d", 0, 0.5, 0.5], ["O", "4i", 0.0125, 0, 0.2116], ["O", "4i", 0.0345, 0, 0.6198], ["O", "4i", 0.0731, 0, 0.0486], ["O", "4i", 0.0825, 0, 0.4531], ["O", "4i", 0.102, 0, 0.8649], ["O", "4i", 0.129, 0, 0.2896], ["O", "4i", 0.1526, 0, 0.6931], ["O", "4i", 0.1821, 0, 0.113], ["O", "4i", 0.1959, 0, 0.5267], ["O", "4i", 0.2235, 0, 0.9307], ["O", "4i", 0.2512, 0, 0.3624], ["O", "4i", 0.2664, 0, 0.7637], ["O", "4i", 0.3201, 0, 0.5989], ["O", "4i", 0.3456, 0, 0.0028], ["O", "4i", 0.3884, 0, 0.8336], ["O", "4i", 0.4294, 0, 0.2536]], "relaxed_in": "r²SCAN", "starting_structure": "a measured one from the Crystallography Open Database"}, "ground_state": {"method": "r²SCAN", "program": "our DFT code", "energy_above_hull_meV_per_atom": 3, "magnetic_order": "none"}, "notes_on_the_results": {"notes": ["By its imaginary polar vibration the perfect crystal would distort at 0 K, and these numbers are for the undistorted form.", "Charges from +1 to −1 were calculated, in a supercell of 141 atoms whose images lie 11.4 Å apart. There, at one mean-value k-point, away from Γ, VASP relaxed six defect structures with PBEsol, and then, with r²SCAN, the best at each charge that the defect held. A relaxation stops, often at its first step in the second functional, once it is predicted to gain under 4 meV more in the first or 8 meV in the second, and that gain is counted. One that runs out of steps may have up to 50 meV left. The size correction (after Kumagai and Oba) uses a static permittivity taken as 42 to over 200 by axis. In our DFT code's perturbation theory with r²SCAN a polar vibration is imaginary, at 131i cm⁻¹, so the crystal has no static permittivity of its own, and that vibration is taken as real and very soft.", "VASP then ran HSE06 on three of the defect's structures and on the perfect cell, with the atoms held. Those are the states that were stable in r²SCAN or might become so, and the hybrid hasn't tested any other charge. The valence-band top is the perfect cell's highest level, moved by r²SCAN's step from its k-point to the true top, and the gap of 2.0 eV is HSE06's by our DFT code.", "The study in r²SCAN has these doubts. A hole traps itself beside it by 0.48 eV, and in the perfect crystal by 0.36 eV, so the defect hardly binds it, and the energy and levels at a charge of 0 aren't counted. The hybrid ran only on its structures, so a level beside a charge of 0 isn't settled here either.", "As the Fermi level rises through the gap, the defect's charge seems to go from 0 to −1. (0/−1) isn't settled: at a charge of 0, the study in r²SCAN, with self-interaction taken out, traps its hole, and the hybrid binds it less than that study does, and by under 0.6 eV if at all, on a structure from that study. It isn't known whether the defect can turn positive.", "Counting from the valence-band top, the study from r²SCAN's energies, in the same gap, has (0/−1) at 0.49 eV. That study's energy at a charge of 0 isn't plain r²SCAN's, whose self-interaction tends to spread a carrier. The trapped hole's energy is taken from its orbital, as calculated in the same structure without that carrier. Not all of that study's levels are settled.", "At a charge of −1, its 2 nearest O (at first 1.80 Å away) move about 0.05 Å inwards.", "With self-interaction taken out, the study in r²SCAN traps a hole 0.49 eV from the valence-band top, at a charge of 0. Methods can differ by half an eV or more on such a carrier, even on one structure.", "These further numbers aren't settled. A state at a charge of 0 isn't counted, since a carrier is bound less than in r²SCAN with its self-interaction taken out. If it is counted, then by HSE06's own states, at 0 and −1, (0/−1) lies 0.24 eV above the valence-band top. The energy of so spread a hole depends on the cell. At its one k-point, the perfect crystal's highest filled level lies 0.07 eV below the valence-band top, and the hole gains up to 0.07 eV by exchange with itself.", "No starting structure put a second hole into the first one's distortion, so a state with two may lie lower than any here, which would deepen its level or add one."], "on_the_method": {"known_error": "This sort of defect wasn't checked systematically, but donors' levels deeper than 0.1 eV were 0.3 eV from measured ones on average, and anion vacancies' 0.5 eV."}}, "run_times": {"this_property": ["Our DFT code, r²SCAN single point (47 atoms, 20 k-points): 11 s on 16 vCPUs (AMD EPYC).", "Our DFT code, HSE06 single point with band energies (47 atoms, 20 k-points, bands at 3 k-points): 8.5 min on 32 vCPUs (Intel Xeon).", "Our DFT code, r²SCAN single point with band energies (47 atoms, 40 k-points, bands at 4 k-points): 11 s on 16 vCPUs (AMD EPYC).", "Our DFT code, r²SCAN DFPT Γ-point phonons, permittivity and Born charges with their ground state (47 atoms, 40 k-points, further k-points of its own for the field's response): 9.4 min on 16 vCPUs (AMD EPYC).", "pydefect, finite-size charge corrections, 13 runs: 3 to 6 s each on 4 vCPUs, summing to 53 s.", "Its runs, timed or not, include those on the perfect crystal, and the semilocal search for the defect's structures."]}}